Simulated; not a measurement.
{"formula": "Pd8In2S", "space_group": "Immm", "property": "plasma frequency and Fermi velocity", "method": {"name": "r²SCAN", "program": "The DFT code and BoltzTraP2 26.3.1", "known_error": "In our tests on 28 metals, its plasma frequencies missed the measured ones by 13% in the median and were mostly too high, most of all in the magnets Fe and FeSn, at 1.7 and 2.6 times the measured."}, "notes": ["BoltzTraP2 interpolated the bands from 4098 irreducible k-points. The sums over the Fermi surface are at 300 K, without spin–orbit coupling. The plasma frequency is Drude's, unscreened. All electrons are taken to have one mean free path λ, which isn't calculated. Correlations that make electrons heavier are left out."], "values": {"plasma_frequency_eV": 3.85, "rms_fermi_velocity_1e5_m_per_s": 4.51, "resistivity_times_mean_free_path_1e-16_ohm_m2": 16.1, "lowest_plasma_frequency_eV": 3.33, "highest_plasma_frequency_eV": 4.6, "resistivity_times_mean_free_path_along_best_axis_1e-16_ohm_m2": 11.3, "resistivity_times_mean_free_path_along_worst_axis_1e-16_ohm_m2": 21.7}, "structure": {"cell": {"a": 4.571, "b": 5.681, "c": 13.551}, "sites": [["Pd", "4g", 0, 0.2469, 0], ["Pd", "4i", 0, 0, 0.1909], ["Pd", "8l", 0, 0.2435, 0.3695], ["In", "4j", 0.5, 0, 0.3155], ["S", "2b", 0, 0.5, 0.5]], "relaxed_in": "r²SCAN", "starting_structure": "a calculated one from the Alexandria database"}, "ground_state": {"method": "r²SCAN", "program": "dft", "energy_above_hull_meV_per_atom": 49, "magnetic_order": "none"}, "notes_on_the_results": {"notes": ["The plasma frequency is 4.60 eV along a, 3.49 along c and 3.33 along b, with a root mean square of 3.85. On their own k-mesh, these sums have 0.45 states per eV and atom at the Fermi level.", "The resistivity times λ is 11.3 × 10⁻¹⁶ Ω m² along a, 19.4 along c and 21.7 along b, with a harmonic mean of 16.1.", "The remaining notes are on the crystal's structure and ground state.", "Another structure of this formula, one built by analogy with a form of Pd₈In₂Se, in space group P4/mmm, lies 44 meV per atom below the crystal."]}, "run_times": {"this_property": ["r²SCAN single point with band energies, 14 runs (11 atoms, 240 k-points): from 11 s (bands at 79 k-points) to 56 s (bands at 666 k-points) on 16 vCPUs, summing to 7.0 min.", "BoltzTraP2, band interpolation and Boltzmann transport, 4 runs (11 atoms, 6 bands): from 5 s (79 irreducible k-points) to 12 s (1,331 irreducible k-points) on 4 vCPUs (AMD EPYC), summing to 30 s.", "BoltzTraP2, band interpolation and Boltzmann transport (11 atoms, 6 bands, 4,098 irreducible k-points): 70 s on 32 vCPUs (AMD EPYC).", "Together these used 2.5 vCPU-hours."]}}